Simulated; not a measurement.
{"formula": "HfN", "space_group": "Fm-3m", "property": "surface energy and work function", "of": {"face": "(1 1 1)", "termination": "half a plane of Hf, with N at 1.31 Å beneath it as cut"}, "method": {"name": "r²SCAN on a slab", "program": "dft", "known_error": "In our r²SCAN tests, work functions were 0.2 eV too low on average and up to 0.7 (37 faces of 16 crystals), and five elements' mean surface energies within 21% of measurement; compounds' are untested."}, "notes": ["The surface stress is rough: in our test on one face of a metal, it went from 0.8 to 1.9 N/m with the mesh and the thickness.", "The cut leaves half of one plane on each side, and a face that ends in a whole plane can have very different values.", "The cut breaks 56.4 Hf–Hf (3.20 Å) and 33.8 Hf–N (2.26 Å) bonds per nm², for the two new faces together.", "The slab is bare and stoichiometric. A learned potential (PET-OMat) chose its cut and starting positions, from which r²SCAN relaxed it. A reconstruction may have been missed, and no other thickness was tried.", "The values leave out spin–orbit coupling.", "The remaining notes are on the crystal's structure and ground state.", "A real form can lie above another if it is made at high pressure or temperature. DFT can also misrank two forms, as r²SCAN puts rutile above anatase, and hcp Co above bcc."], "caution": "The crystal's structure or ground state is in some doubt; see the notes after the results.", "values": {"surface_energy_J_per_m2": 2.8, "work_function_eV": 4.23, "tensile_surface_stress_averaged_over_directions_N_per_m": 1.1, "outer_atoms_move_out_from_slab_middle_A": {"Hf": -0.2}}, "measured": ["Measured on HfN (Fm-3m): work function 3.7 eV."], "structure": {"cell": {"a": 4.525}, "sites": [["Hf", "4a", 0, 0, 0], ["N", "4b", 0.5, 0.5, 0.5]], "relaxed_in": "r²SCAN", "starting_structure": "a measured one from the Crystallography Open Database", "slab": {"atoms": 24, "thickness_A": 15.7, "surface_cell": {"a": 3.2, "b": 5.54, "gamma": 90.0}}}, "ground_state": {"method": "r²SCAN", "program": "dft", "energy_above_hull_meV_per_atom": 39, "magnetic_order": "none"}, "notes_on_the_results": {"notes": ["Another cut of this face gives 2.61 J/m², as the mean of its two sides.", "The remaining notes are on the crystal's structure and ground state.", "The crystal lies 39 meV per atom above another structure of this formula, one from OQMD in space group P6_3/mmc."]}, "run_times": {"this_property": ["The learned potential PET-OMat, screening and relaxations of candidate slabs, 3 runs (at most 112 atoms): from 17 s (1 face) to 40 s (7 faces) on 16 vCPUs (AMD EPYC), summing to 90 s.", "r²SCAN relaxation in a fixed cell, 5 runs (cell with vacuum): from 31 s (12 atoms, 144 k-points, 5 steps) to 4.4 min (40 atoms, 48 k-points, 5 steps) on 16 vCPUs, summing to 9.4 min.", "r²SCAN single point, 7 runs: from 11 s (2 atoms, 7,225 k-points) to 42 s (4 atoms, 4,428 k-points) on 4 vCPUs (AMD EPYC), summing to 2.9 min.", "r²SCAN single point, 3 runs (cell with vacuum): from 31 s (24 atoms, 170 k-points) to 64 s (40 atoms, 108 k-points) on 16 vCPUs (AMD EPYC), summing to 2.1 min.", "Together these used 3.7 vCPU-hours.", "These runs were for 5 cuts of its faces together."]}}